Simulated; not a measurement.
{"formula": "AgGaSe2", "space_group": "I-42d", "property": "the gap, split-off energies, and Rashba and valley splittings of an insulator", "method": {"name": "a study of the band edges with spin–orbit coupling, starting from the crystal as relaxed in r²SCAN", "program": "dft", "settings": {"functional": "r2SCAN"}, "run_in": "r²SCAN with spin–orbit coupling", "as_run": ["The DFT code calculated the crystal again in r²SCAN with spin–orbit coupling, self-consistently and with no atom moved."], "in_general": "The DFT code finds the band edges self-consistently with spin–orbit coupling, on the ground state's structure. A Rashba or other linear coefficient is half the slope at which the spins' branches part, from where time reversal joins them. In r²SCAN, split-off energies lie typically 5% under the measurements in Carrier and Wei (arXiv:cond-mat/0403409). One giant Rashba splitting matches Sakano's photoemission (arXiv:1205.3005). The gaps are too narrow. The DFT code gives the levels and spins. Our own scripts take their differences and slopes, and take the crystal field out of a split-off energy by Hopfield's model."}, "notes": ["The DFT code calculated the crystal again in r²SCAN with spin–orbit coupling, self-consistently and with no atom moved."], "structure": {"cell": {"a": 6.016, "c": 10.995}, "sites": [["Ag", "4a", 0, 0, 0], ["Ga", "4b", 0, 0, 0.5], ["Se", "8d", 0.2823, 0.25, 0.125]], "relaxed_in": "r²SCAN", "starting_structure": "a measured one from the Crystallography Open Database"}, "values": {"band_gap_with_spin–orbit_coupling_in_r²SCAN_in_eV": 0.8, "split-off_energy_of_the_valence_edge_in_r²SCAN_in_eV": 0.224, "spin_splitting_at_the_valence_edge_in_r²SCAN_in_meV": 26, "linear_coefficient_of_the_valence_edge's_spin_splitting_in_r²SCAN_in_eV_Å": 0.39, "share_of_Rashba's_pattern_in_the_valence_edge's_spins_in_r²SCAN_in_%": 0, "share_of_the_valence_edge's_spins_on_one_axis_in_r²SCAN_in_%": 50, "overall_share_of_the_valence_edge's_spins_on_one_axis_in_r²SCAN_in_%": 50, "split-off_energy_of_the_conduction_edge_in_r²SCAN_in_eV": null, "spin_splitting_at_the_conduction_edge_in_r²SCAN_in_meV": 0, "linear_coefficient_of_the_conduction_edge's_spin_splitting_in_r²SCAN_in_eV_Å": 0.09, "share_of_Rashba's_pattern_in_the_conduction_edge's_spins_in_r²SCAN_in_%": 0, "share_of_the_conduction_edge's_spins_on_one_axis_in_r²SCAN_in_%": 50, "overall_share_of_the_conduction_edge's_spins_on_one_axis_in_r²SCAN_in_%": 50, "valley_splitting_of_the_valence_edge_in_r²SCAN_in_meV": 0}, "notes_on_the_results": {"notes": ["Band gap with the coupling: 0.80 eV, indirect, from a point near k = (0.03, 0, 0) to Γ, against 0.84 eV without it. At the conduction edge's k-point the direct gap is only 6.4 meV wider. Here k is in the reciprocal axes of the conventional cell.", "Without the coupling, the valence edge at Γ has three levels within 268 meV. With it, the second pair of levels there lies 219 meV lower than the first, and the third 400 meV lower. That fits one threefold level which the crystal field has split, with a split-off energy of 224 meV, though the levels' orbitals weren't examined.", "Without the coupling, the conduction edge isn't a threefold level that lies clear of the other bands, so it gets no split-off energy.", "Spins at the valence edge: the band's two branches lie 26 meV apart. The edge lies 0.033 Å⁻¹ from Γ, where time reversal makes them meet, and 6.4 meV higher than the band there. Near Γ they part by 2αk, with a linear coefficient α of 0.39 eV Å across [0 0 1] and next to nothing along it. The spins turn the opposite way to k as k goes round the point, in Dresselhaus's pattern. Their component along any one axis makes up at most 50% of their squared length, with each direction of k weighted by its splitting squared. By the same measure, Rashba's pattern makes up 0%.", "Spins at the conduction edge: the band's two branches lie within 1 meV of each other. Near Γ they part by 2αk, with a linear coefficient α of 0.09 eV Å across [0 0 1] and next to nothing along it. The spins turn the opposite way to k as k goes round the point, in Dresselhaus's pattern. Their component along any one axis makes up at most 50% of their squared length, with each direction of k weighted by its splitting squared. By the same measure, Rashba's pattern makes up 0%."]}, "run_times": {"this_calculation": ["r²SCAN+SOC single point with band energies (8 atoms, 75 k-points, with a search for the band edges over many further k-points): 3.2 min on 16 vCPUs (Intel Xeon)."]}}